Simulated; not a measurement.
{"formula": "Ti2PdPt", "space_group": "P4/mmm", "property": "Bader charges", "method": {"name": "r²SCAN, with Bader's analysis of the density", "program": "our DFT code", "known_error": "In our tests on over 100 crystals, our DFT code's and VASP's mean charges of an element differed by 0.01 e in the median, and by about 0.3 e at most, in perchlorates, where our DFT code's match a calculation with all the electrons."}, "notes": ["A Bader charge is not an oxidation state: in a salt it's usually smaller, and in an alloy it also counts how the atoms share the space.", "Our own script averages the atoms' charges, and gives any maximum of the density on a bond between two like atoms of a non-metal or metalloid to those atoms.", "Electrons between the atoms, as in an electride, count as an atom's unless the density has a maximum there.", "The values leave out spin–orbit coupling.", "The remaining notes are on the crystal's structure and ground state.", "r²SCAN can give a metal moments that are too large, or that the real one lacks, and can choose the wrong order."], "structure": {"cell": {"a": 4, "c": 3.849}, "sites": [["Ti", "2e", 0, 0.5, 0.5], ["Pd", "1a", 0, 0, 0], ["Pt", "1c", 0.5, 0.5, 0]], "relaxed_in": "r²SCAN", "starting_structure": "a calculated one from the Alexandria database"}, "values": {"mean_charges_e": {"Ti": 1.34, "Pd": -1.06, "Pt": -1.63}, "mean_basin_volumes_Å3": {"Ti": 10.3, "Pd": 18.8, "Pt": 22.2}}, "ground_state": {"method": "r²SCAN", "program": "our DFT code", "energy_above_hull_meV_per_atom": 24, "magnetic_order": "antiferromagnetic"}, "run_times": {"this_property": ["Our DFT code, r²SCAN single point with Bader charges (8 atoms, 1,728 k-points, spin-polarised): 28 s on 16 vCPUs (AMD EPYC)."]}}